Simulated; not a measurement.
{"formula": "LaVO4", "space_group": "P2_1/c", "property": "point defect", "of": {"defect": "Zr on La's site"}, "method": {"name": "HSE06 supercell at one k-point, with the atoms held where r²SCAN left them after a search in PBEsol, and corrected for its size", "program": "VASP 6.6.1, with our DFT code for the band gap and the permittivities, and pydefect 0.10.1 for the correction", "known_error": "Twenty donors' levels were 0.13 eV from measured ones on average, but the eight deeper than 0.1 eV were 0.3 off and the worst 1.2."}, "notes": ["Charges from +2 to −1 were calculated, in a supercell of 72 atoms whose images lie 9.9 Å apart. There, at one mean-value k-point, away from Γ, VASP relaxed 15 defect structures with PBEsol, and then, with r²SCAN, the best at each charge that the defect held. A relaxation stops, often at its first step in the second functional, once it is predicted to gain under 4 meV more in the first or 8 meV in the second, and that gain is counted. One that runs out of steps may have up to 50 meV left. The size correction (after Kumagai and Oba) uses a static permittivity of 13.4 to 18.7 by axis.", "VASP then ran HSE06 on four of the defect's structures and on the perfect cell, with the atoms held. Those are the states that were stable in r²SCAN or might become so, with any other spin that lay lowest in PBEsol but that neither of the two could hold, and the hybrid hasn't tested any other charge. The valence-band top is the perfect cell's highest level, moved by r²SCAN's step from its k-point to the true top, and the gap of 5.2 eV is HSE06's by our DFT code.", "Where Zr has a partly filled d or f shell, its levels are less sure, since its structures and spins come from semilocal functionals, and a hybrid too can misplace such a shell.", "Each charge's spin was chosen at a k-point that splits degenerate levels, and in PBEsol unless another came close there, so a higher one may be the true one. Only the nearest neighbours are listed, so longer bonds may be left out.", "In such a compound of V, HSE06's gap may be too wide as well as too narrow, and the levels' depths err with it.", "The remaining notes are on the crystal's structure and ground state.", "A real form can lie above another if it is made at high pressure or temperature. DFT can also misrank two forms, as r²SCAN puts rutile above anatase, and hcp Co above bcc.", "In our tests on thirteen oxides of pentavalent V, the gap in r²SCAN was from 13% narrower than the measured one to 30% wider, and more often wider."], "caution": "Some of these results are doubtful; see the notes after them.", "structure": {"cell": {"a": 6.724, "b": 7.29, "c": 8.4, "beta": 125.73}, "sites": [["La", "4e", 0.1756, 0.1564, 0.2781], ["V", "4e", 0.3138, 0.6649, 0.1988], ["O", "4e", 0.1116, 0.6562, 0.6141], ["O", "4e", 0.1814, 0.0016, 0.7541], ["O", "4e", 0.3424, 0.6054, 0.0181], ["O", "4e", 0.391, 0.2202, 0.1183]], "relaxed_in": "r²SCAN", "starting_structure": "a measured one from the Crystallography Open Database"}, "values": {"host_band_gap_eV": 5.15, "stable_charges": null, "transition_levels": [{"charges": "+1/0", "above_valence_band_eV": 3.59, "below_conduction_band_eV": 1.56}, {"charges": "0/-1", "above_valence_band_eV": null, "below_conduction_band_eV": null}]}, "ground_state": {"method": "r²SCAN", "program": "our DFT code", "energy_above_hull_meV_per_atom": 10, "magnetic_order": "none"}, "notes_on_the_results": {"notes": ["The study in r²SCAN has these doubts. At a charge of +2 the last hole lies on the host, is repelled by the defect, and is bound by less than the valence-band top moves from r²SCAN to HSE06, so that charge isn't counted. At a charge of −1, but for the move of the conduction-band bottom to HSE06's, electrons are bound hardly more deeply than in the perfect crystal, if at all, and may lie on the host. So that charge isn't counted. Whether a charge more positive than +1 is stable isn't known, since that turns on an energy that this method can't give. Whether a charge more negative than 0 is stable isn't known, since that turns on an energy that this method can't give. The hybrid ran only on its structures, so a level beside a charge of −1 isn't settled here either.", "A charge of +2 isn't counted, since in r²SCAN the last carrier at +2 lies on the host, and is repelled by the defect.", "As the Fermi level rises through the gap, the defect's charge seems to go from +2 to +1, then 0, then −1. (+2/+1) isn't settled, and came out 0.42 eV above the valence-band top and 4.73 eV below the conduction-band bottom. (+1/0) lies 3.59 eV above the valence-band top and 1.56 eV below the conduction-band bottom. (0/−1) isn't settled, and came out 4.46 eV above the valence-band top and 0.69 eV below the conduction-band bottom.", "Counting from the valence-band top, the study from r²SCAN's energies, in the same gap, has (+2/+1) at 0.59 eV; (+1/0) at 3.93 eV; (0/−1) at 4.77 eV. Not all of that study's levels are settled.", "At a charge of +1, it has 8 O at 2.10 to 2.68 Å, where La had 9 O at 2.50 to 2.91 Å (of which 1 O is now 3.58 Å away), and lies 0.3 Å off the site. At a charge of 0, with one unpaired electron and 90% of the atoms' spin on one V, it has 7 O at 2.10 to 2.32 Å, where La had 9 O at 2.50 to 2.91 Å (of which 2 O are now 2.89 to 3.62 Å away), and lies 0.4 Å off the site. At a charge of +2, with one unpaired electron and 59% of the atoms' spin on two O, it has 8 O at 2.10 to 2.42 Å, where La had 9 O at 2.50 to 2.91 Å (of which 1 O is now 3.65 Å away), and lies 0.3 Å off the site. At a charge of −1, with two unpaired electrons and 93% of the atoms' spin on two V, it has 7 O at 2.08 to 2.60 Å, where La had 9 O at 2.50 to 2.91 Å (of which 3 O are now 2.97 to 3.83 Å away), and lies 0.7 Å off the site.", "At a charge of +2, HSE06 leaves a force of 1.1 eV/Å, net of any in the perfect cell, on an atom, so that state might gain up to some tenths of an eV by relaxing.", "The remaining notes are on the crystal's structure and ground state.", "The crystal lies 10 meV per atom above another structure of this formula, one from the Materials Project in space group I4_1/amd."]}, "run_times": {"this_property": ["Our DFT code, r²SCAN single point (24 atoms, 36 k-points): 26 s on 4 vCPUs (Intel Xeon).", "Our DFT code, HSE06 single point with band energies (24 atoms, 20 k-points, bands at 3 k-points): 2.5 min on 16 vCPUs (AMD EPYC).", "Our DFT code, r²SCAN single point with band energies (24 atoms, 60 k-points, bands at 4 k-points): 11 s on 16 vCPUs (AMD EPYC).", "Our DFT code, r²SCAN DFPT Γ-point phonons, permittivity and Born charges with their ground state (24 atoms, 36 k-points, further k-points of its own for the field's response): 1.7 min on 16 vCPUs (AMD EPYC).", "pydefect, finite-size charge corrections, 18 runs: 2 to 4 s each on 4 vCPUs, summing to 50 s.", "Its runs, timed or not, include those on the perfect crystal, and the semilocal search for the defect's structures."]}}